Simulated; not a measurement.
{"formula": "ThTcCl", "space_group": "R-3m", "property": "band gap", "method": {"name": "HSE06, without phonons or spin–orbit coupling", "program": "dft", "known_error": "In our tests HSE06 closed several narrow gaps, of up to 0.3 eV, and an optical one of 0.75 eV. A zero can also be false where the real crystal has a lower symmetry."}, "notes": ["The calculation keeps the crystal's symmetry, so it could miss a gap that needs orbitals or charges to order, or atoms to pair."], "structure": {"cell": {"a": 4.123, "c": 31.504}, "sites": [["Th", "6c", 0, 0, 0.0657], ["Tc", "6c", 0, 0, 0.3435], ["Cl", "6c", 0, 0, 0.2102]], "relaxed_in": "r²SCAN+rVV10", "starting_structure": "a calculated one from the Alexandria database"}, "values": {"band_gap_eV": 0.0, "band_gap_with_spin_orbit_eV": null}, "ground_state": {"method": "r²SCAN+rVV10", "program": "dft", "energy_above_hull_meV_per_atom": 0, "band_gap_eV": 0.0, "band_gap_with_spin_orbit_eV": 0.0, "magnetic_order": "none"}, "notes_on_the_results": {"notes": ["HSE06 with spin–orbit coupling wasn't run, since so plain a metal would have no gap with it either."]}, "run_times": {"this_property": ["HSE06 single point with band energies (6 atoms, 100 k-points, bands at 7 k-points): 32 s on 16 vCPUs (Intel Xeon).", "HSE06 single point (6 atoms, 100 k-points): 18 s on 16 vCPUs (Intel Xeon).", "Together these used 13 vCPU-minutes."]}}